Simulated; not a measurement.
{"formula": "Li2MgPuS4", "space_group": "P2/m", "property": "magnetic ground state among collinear orders", "method": {"name": "r²SCAN", "program": "dft", "known_error": "On compounds of Ce, Yb and the actinides in our tests, it told rightly whether a magnet has a net moment or is an antiferromagnet in 29 of 41, and gave moments to 30 of 43 that have no magnetic order."}, "notes": ["The moments are spins alone, and a site's is that within a sphere whose radius is about 0.4 of its atom's shortest bond.", "A label such as S1 counts that element's sites, in the structure's order.", "The values with spin–orbit coupling rest on a further run, with no atom moved and the spins started along c. All the others leave it out. A small change in an actinide's spin doesn't show that the coupling matters little.", "A partly filled 5f shell has several states in r²SCAN, and a calculation can end in one that is up to 0.1 eV per atom above the lowest, with another gap and another ranking of the magnetic orders.", "The moments on plutonium are the spins alone, without the orbital moment, which opposes the spin and is usually as large or larger. The real moments on plutonium, and their order, may be quite different, or they may vanish.", "r²SCAN puts the filled 5f levels of plutonium too high and the empty ones too low, so the real gap may be much wider than r²SCAN's.", "With spin–orbit coupling a gap in r²SCAN is usually too narrow, so it needn't be nearer the real one than the gap without."], "caution": "Some of these results are doubtful; see the notes after them.", "structure": {"cell": {"a": 6.478, "b": 3.866, "c": 6.48, "beta": 108.87}, "sites": [["Li", "1a", 0, 0, 0], ["Li", "1e", 0.5, 0.5, 0], ["Mg", "1f", 0, 0.5, 0.5], ["Pu", "1g", 0.5, 0, 0.5], ["S", "2m", 0.2411, 0, 0.7409], ["S", "2n", 0.2484, 0.5, 0.251]], "relaxed_in": "r²SCAN", "starting_structure": "a calculated one from the Alexandria database"}, "values": {"magnetic_order": "antiferromagnetic", "kind_of_order_is_decided_in_this_method": true, "net_moment_μB_per_formula_unit": 0.0, "site_moments_μB": {"Pu": [3.98, -3.98], "S1": [0.06, -0.06]}, "with_spin_orbit": {"sizes_of_spin_moments_μB": {"Pu": 3.77}}, "without_it_on_the_same_k_points": {"sizes_of_spin_moments_μB": {"Pu": 3.98}}, "list_of_orders": [{"order": "the ground state's order (spins opposed in all of the Pu–Pu pairs at 3.87 Å and none at 6.48 Å)", "energy_meV_per_magnetic_atom": -41}, {"order": "spins opposed in all of the Pu–Pu pairs at 3.87 Å and half at 6.48 Å", "energy_meV_per_magnetic_atom": -7.6}, {"order": "spins opposed in all of the Pu–Pu pairs at 3.87 Å and all at 6.48 Å", "energy_meV_per_magnetic_atom": -6.1}, {"order": "parallel spins", "energy_meV_per_magnetic_atom": 0}]}, "ground_state": {"method": "r²SCAN", "program": "dft", "energy_above_hull_meV_per_atom": 12}, "notes_on_the_results": {"notes": ["By their coarse meshes of k-points, the list's energies can be several meV off.", "Spins are opposed in all of the Pu–Pu pairs at 3.87 Å. The spins form alternating (010) layers, 3.9 Å apart.", "This is the lowest state found from eight collinear starts. The list's distances and energies, per Pu, are from rougher runs with fewer k-points, on the structure relaxed from parallel spins. With the two compared states relaxed and with the full k-points, this state lies 6.5 meV per Pu below parallel spins. The list leaves out further states, from +0.1 up.", "The list's differences are far larger than the final runs', so its states probably have other fillings of the orbitals, and those differences aren't couplings of the spins."]}}